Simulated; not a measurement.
{"formula": "LiAgIn2Se4", "space_group": "I-4", "property": "refractive index and optical absorption", "method": {"name": "r²SCAN+rVV10 by independent particles, moved to HSE06's gap, without excitons, local fields, phonons or spin–orbit coupling", "program": "dft", "known_error": "In our tests on 54 crystals with direct gaps over 1.2 eV, it missed the refractive index measured below the gap by 3% on average, while Abbe numbers were about a quarter too high, and absorption near the edge was often only half the measured."}, "notes": ["The onsets share the error of HSE06's gap. In our tests on 80 compounds of Cu or Ag, HSE06 missed the measured gap by 0.35 eV on average, and was usually too narrow.", "The remaining notes are on the crystal's structure and ground state.", "r²SCAN+rVV10 puts Cu's and Ag's filled d levels too high, so such a compound's gap is typically 0.6 to 1.1 eV too narrow, and can close."], "caution": "Some of these results are doubtful; see the notes after them.", "structure": {"cell": {"a": 6.04, "c": 11.713}, "sites": [["Li", "2a", 0, 0, 0], ["Ag", "2c", 0, 0.5, 0.25], ["In", "2b", 0, 0, 0.5], ["In", "2d", 0, 0.5, 0.75], ["Se", "8g", 0.2421, 0.2489, 0.8789]], "relaxed_in": "r²SCAN+rVV10", "starting_structure": "a calculated one, made by putting other elements into a structure from the Materials Project or the Crystallography Open Database and relaxing it with the learned potential PET-OMat"}, "values": {"refractive_index_at_long_wavelengths": 2.5, "electronic_permittivity": 6.24, "refractive_index_at_589_nm": 2.81, "refractive_index_at_589_nm_by_polarisation": {"across c": 2.82, "along c": 2.79}, "birefringence_at_long_wavelengths": 0.012, "birefringence_at_589_nm": 0.025, "abbe_number": null, "onset_of_direct_absorption_at_1_per_μm_eV": 1.85, "onset_above_band_gap_eV": 0.04, "onset_of_direct_absorption_at_10_per_μm_eV": 2.85, "direct_absorption_at_589_nm_per_μm": 4.2, "efficiency_of_an_ideal_solar_cell_0.5_μm_thick_by_direct_absorption_percent": 25.3}, "ground_state": {"method": "r²SCAN+rVV10", "program": "dft", "energy_above_hull_meV_per_atom": 0, "magnetic_order": "none"}, "notes_on_the_results": {"notes": ["Every transition is moved up by 0.54 eV, which makes the least direct gap 1.81 eV, as in HSE06. That is also its band gap.", "The transition across r²SCAN+rVV10's least direct gap, at Γ, is allowed: its Kane energy 2|p|²/m is 7.11 eV, as a mean over polarisations (7.3 across c and 6.8 along c). That is summed over the 3 transitions within about 0.03 eV of the lowest.", "The polarisations' onsets lie close together: their spread, from where one reaches 1 per μm to where all do, is 0.02 eV.", "Up to 9 eV, the mean ε₂, smoothed by 0.1 eV, has peaks of 5.4 at 3.4 eV, 7.7 at 6.7 eV and 6.3 at 8.1 eV.", "Light of 589 nm lies above the direct gap, so the index there is the real part of a complex one, which we haven't tested and which can change fast with the wavelength. The mean index doesn't rise from 656 nm to 486, where it is 2.83 and 2.83, so it has no Abbe number.", "Sunlight (AM1.5G) offers 19.3 mA/cm² above the band gap of 1.81 eV, of which a film 500 nm thick on a mirror, with no reflection at its front, absorbs 18.1. With only the radiative loss of a perfect absorber with that gap, a film's efficiency would be 25.3%.", "Spin–orbit coupling, which is left out, narrows the band gap by 0.08 eV, and may move the onsets by as much."]}, "run_times": {"this_property": ["HSE06 single point with band energies (8 atoms, 75 k-points, bands at 3 k-points): 16 s on 16 vCPUs (AMD EPYC).", "r²SCAN+rVV10 single point with independent-particle optics (8 atoms, 75 k-points, 95 bands, k·p interpolation between the k-points): 27 s on 4 vCPUs (AMD EPYC).", "r²SCAN+rVV10 single point with independent-particle optics (8 atoms, 75 k-points, 1 k-point for the optics, 13 empty bands): 28 s on 4 vCPUs (AMD EPYC).", "Together these used 7.9 vCPU-minutes."]}}